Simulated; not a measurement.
{"formula": "La2O3", "space_group": "P-3m1", "property": "relaxed structure and ground state", "method": {"name": "PBE+D3", "program": "dft", "in_general": "The crystal is relaxed with density functional theory in a plane-wave PAW code, using PBE+D3, with spin. That is PBE, a GGA functional, with the D3(BJ) correction for dispersion forces. DFT starts from a learned potential's guess (PET-MAD or PET-OMat) where that lies near the starting structure, and from the starting structure too where the guess goes far. A few collinear magnetic orders are tried wherever a moment survives, and the relaxation keeps the starting symmetry unless such an order lowers it. All this is at 0 K, for perfectly ordered crystals, without zero-point energy, spin–orbit coupling or a Hubbard U."}, "structure": {"cell": {"a": 3.922, "c": 6.101}, "sites": [["La", "2d", "1/3", "2/3", 0.2457], ["O", "1a", 0, 0, 0], ["O", "2d", "1/3", "2/3", 0.6462]], "relaxed_in": "PBE+D3", "starting_structure": "a calculated one from the Materials Project", "before_relaxation": {"space_group": "P-3m1", "cell": {"a": 3.931, "c": 6.112}, "sites": [["La", "2d", "1/3", "2/3", 0.2462], ["O", "1a", 0, 0, 0], ["O", "2d", "1/3", "2/3", 0.6459]]}}, "values": {"volume_Å3_per_atom": 16.26, "density_g_per_cm3": 6.66, "formation_energy_eV_per_atom": -3.478, "band_gap_eV": 3.85, "least_direct_gap_eV": 3.97, "magnetic_order": "none"}, "notes_on_the_results": {"notes": ["Relaxed La₂O₃: space group P-3m1, 5 atoms in the primitive cell, 16.26 Å³ per atom, 6.66 g/cm³", "Neighbours: La has 7 O (3 at 2.36, 1 at 2.44 and 3 at 2.72 Å). O1 has 6 La at 2.72 Å. O2 has 4 La (3 at 2.36 and 1 at 2.44 Å). The shortest La–La distance is 3.76 Å.", "Formation energy: −3.478 eV per atom, from double hcp La (space group P6_3/mmc) and O₂ molecules.", "Magnetism: no moments survive from a start with parallel spins.", "Band gap (PBE+D3): 3.85 eV, indirect, from a point near k = (0.25, 0.25, 0.5) to M. The least direct gap is 3.97 eV, at K. Here k is in the reciprocal axes of the conventional cell."]}, "run_times": {"this_calculation": ["PBE+D3 single point, 2 runs (5 atoms): 3 s (144 k-points, spin-polarised) and 4 s (450 k-points) on 4 vCPUs (AMD EPYC).", "PBE+D3 relaxation (5 atoms, 144 k-points, 6 steps): 4 s on 4 vCPUs (AMD EPYC).", "PBE+D3 single point with band energies, 4 runs (5 atoms, 144 k-points): from 3 s (bands at 21 k-points) to 4 s (bands at 33 k-points) on 4 vCPUs (AMD EPYC), summing to 15 s.", "s-dftd3, D3 dispersion energies at several volumes (5 atoms): 1 s on 4 vCPUs (AMD EPYC).", "Together these used 1.8 vCPU-minutes."]}}